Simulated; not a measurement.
{"formula": "K3AmF7", "space_group": "Cm", "property": "refractive index and optical absorption", "method": {"name": "r²SCAN by independent particles, moved to HSE06's gap, without excitons, local fields, phonons or spin–orbit coupling", "program": "dft", "known_error": "We have no test on magnets, and in our tests on 54 other crystals with direct gaps over 1.2 eV, it missed the refractive index measured below the gap by 3% on average."}, "notes": ["Spin–orbit coupling, which is left out, splits a partly filled f shell, and may change the gap and this spectrum markedly.", "The onsets share the error of HSE06's gap. We have no test on such magnets, and in our tests on four magnetic dioxides of actinides HSE06 missed the measured gap by 0.3 eV on average.", "Coordinates of k are in the reciprocal axes of the conventional cell.", "The remaining notes are on the crystal's structure and ground state.", "Nearly all the compounds of Am from which the hull is built are copies of like elements' compounds, so a missing competing phase is likelier than usual.", "A partly filled 5f shell has several states in r²SCAN, and a calculation can end in one that is up to 0.1 eV per atom above the lowest, with another gap and another ranking of the magnetic orders. In our tests against measurement, r²SCAN bound trivalent americium too weakly, by about 0.8 eV for each Am atom, and tetravalent by 0.4. So it can make americium divalent where it really isn't.", "r²SCAN puts the filled 5f levels of americium too high and the empty ones too low, so the real gap may be much wider than r²SCAN's, as it was by 1.5 to 2 eV in our tests of three dioxides.", "With spin–orbit coupling a gap in r²SCAN is usually too narrow, so it needn't be nearer the real one than the gap without.", "r²SCAN can choose the wrong magnetic order, or give one to a crystal that really has none."], "caution": "Some of these results are doubtful; see the notes after them.", "values": {"refractive_index_at_long_wavelengths": 1.44, "electronic_permittivity": 2.07, "refractive_index_at_589_nm": 1.45, "refractive_index_at_589_nm_by_polarisation": {"at 11° from a": 1.43, "at 25° from c": 1.45, "along b": 1.46}, "birefringence_at_long_wavelengths": 0.029, "birefringence_at_589_nm": 0.031, "abbe_number": 58, "onset_of_direct_absorption_at_1_per_μm_eV": 3.56, "onset_above_band_gap_eV": 0.03, "onset_of_direct_absorption_at_10_per_μm_eV": 5.95, "direct_absorption_at_589_nm_per_μm": 0, "efficiency_of_an_ideal_solar_cell_0.5_μm_thick_by_direct_absorption_percent": 0.3}, "structure": {"cell": {"a": 8.757, "b": 8.176, "c": 7.154, "beta": 125.88}, "sites": [["K", "2a", 0, 0, 0], ["K", "4b", -0.0026, 0.2658, 0.5221], ["Am", "2a", 0.4565, 0, 0.9891], ["F", "2a", 0.1347, 0, 0.7616], ["F", "2a", 0.3631, 0, 0.2246], ["F", "2a", 0.6496, 0, 0.8825], ["F", "4b", 0.1197, 0.3063, 0.2378], ["F", "4b", 0.3615, 0.2147, 0.7659]], "relaxed_in": "r²SCAN", "starting_structure": "a guess, made by putting other elements into another crystal's structure, with its cell estimated from like compounds, by learned potentials and a fit to DFT's volumes"}, "ground_state": {"method": "r²SCAN", "program": "dft", "energy_above_hull_meV_per_atom": 17, "magnetic_order": "ferromagnetic", "kind_of_order_is_decided_in_this_method": false}, "notes_on_the_results": {"notes": ["Every transition is moved up by 2.36 eV, which makes the least direct gap 3.56 eV, as in HSE06. The band gap in HSE06 is 3.53 eV, and without phonons nothing is absorbed between the two.", "The transition across r²SCAN's least direct gap, at a point near k = (0, 0.47, 0), is forbidden or nearly so: its Kane energy 2|p|²/m is under 0.01 eV. No transition at that point up to 3.0 eV higher has a mean Kane energy of 1 eV.", "Some polarisation reaches 1 per μm at 3.56 eV, and each has done so by 5.43 eV. But they don't all reach it at once until 5.86 eV.", "Up to 11 eV, the mean ε₂, smoothed by 0.1 eV, has 7 peaks, of which the lowest in energy and the most prominent are 0.31 at 5.6 eV, 0.50 at 6.0 eV, 1.2 at 7.8 eV and 1.1 at 9.7 eV.", "The shift exceeds the gap that it corrects, so the strength of the absorption near the edge is uncertain. Where that absorption is strong, the index is uncertain too, even at long wavelengths. In a magnet one shift for all transitions is crude, and those within an ion's own shell, which colour many such crystals, are missing. With Am, spin–orbit coupling could lower the edge by anything from almost nothing to about 1.2 eV, and no value from this spectrum is corrected for that. If p, d or f levels of Am form a band edge, spin–orbit coupling mixes them, which can brighten a weak or forbidden transition, though not one that parity forbids, and can shrink the spread between polarisations. r²SCAN misplaces the f levels of Am, so the transitions from or to them are unreliable.", "The remaining notes are on the crystal's structure and ground state.", "The ground state's moments on americium are the spins alone, without the orbital moments that spin–orbit coupling brings. The real moments on americium, and their order, may be quite different, or they may vanish.", "The magnetic order is undecided, since the lowest states are too close to rank with confidence."]}, "run_times": {"this_property": ["HSE06 single point with band energies, 2 runs (11 atoms, 32 k-points, bands at 4 k-points, spin-polarised): 2.9 to 3.2 min each on 16 vCPUs (Intel Xeon).", "PBEsol+U single point, 2 runs (11 atoms, 12 k-points, spin-polarised): 19 to 32 s each on 4 vCPUs (Intel Xeon).", "PBEsol+U search for the lowest filling of the orbitals (11 atoms, 12 k-points, spin-polarised, light settings): 70 s on 4 vCPUs (Intel Xeon).", "r²SCAN single point with independent-particle optics, 2 runs (11 atoms, 200 k-points, spin-polarised): 70 s (1 k-point for the optics, 28 empty bands) and 6.5 min (53 empty bands, k·p interpolation between the k-points) on 16 vCPUs (Intel Xeon).", "Together these used 3.8 vCPU-hours."]}}